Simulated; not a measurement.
{"title": "On GaF₃(01-12) at its fivefold site, SiHCl(CH₃)₂ hands one Cl to one Ga atom, and leaves with one of the surface's halogen atoms", "sort": "barrier of a ligand exchange", "process": "A model of a step in thermal atomic layer etching. Materials and reagents are varied systematically, so this pair needn't be a known or workable etch.", "equation": "F* + SiHCl(CH₃)₂ → Cl* + SiHF(CH₃)₂", "notation": "A star marks what is bound to the surface. Each gas is the one written molecule, though some would condense or form dimers, as those of Al and Ga do strongly.", "surface": "GaF₃(01-12) at its fivefold site. The reacting atom is one of the top Ga atoms, chosen for its low coordination. It starts with 5 F as neighbours, of which no F is terminal. Only paths that hand the ligand to that atom were searched.", "series": [{"series": "On fluorides and fluorinated surfaces, SiHCl(CH₃)₂ hands one Cl to a metal atom, and leaves with one of the surface's halogen atoms", "what_changes": "the surface", "here": "GaF₃(01-12) at its fivefold site"}, {"series": "On surfaces of GaF₃, SiHCl(CH₃)₂ hands one Cl to a metal atom, and leaves with one of the surface's halogen atoms", "what_changes": "the face or the site", "here": "GaF₃(01-12) at its fivefold site"}, {"series": "On the fivefold site of the (01-12) face of a trifluoride of corner-sharing octahedra, SiHCl(CH₃)₂ hands one Cl to a metal atom, and leaves with one of the surface's halogen atoms", "what_changes": "the compound", "here": "GaF₃"}, {"series": "On GaF₃(01-12) at its fivefold site, a reagent hands one Cl to one Ga atom, and leaves with one of the surface's halogen atoms", "what_changes": "the reagent", "here": "SiHCl(CH₃)₂"}, {"series": "On GaF₃(01-12) at its fivefold site, a compound of Si hands one Cl to one Ga atom, and leaves with one of the surface's halogen atoms", "what_changes": "the ligands that stay", "here": "SiHCl(CH₃)₂"}], "method": {"slab": "The slab was cut from the crystal, at r²SCAN+rVV10's lattice, as a stoichiometric and nonpolar one whose ending the learned potential PET-MAD chose. Both its sides were relaxed in r²SCAN+rVV10 before its lowest atoms were held. For this record DFT relaxed all but the 56 held atoms of the slab's 192 (Ga₄₈F₁₄₄), in a periodic cell of 14.21 by 14.21 Å at 86° (2.01 nm²) that is 27.5 Å high.", "dft": "Plane-wave PAW DFT, with a cutoff of 570 eV (around which the plane waves fade out), the Γ point alone, Gaussian smearing of 0.02 eV and a dipole correction. Each gas is one molecule in a box, at the same cutoff. Structures were converged on r²SCAN+rVV10's own forces, to 0.03 eV/Å unless a doubt says otherwise, by our optimiser, in which a learned potential only chooses the next point. Each energy is then a single point with a search for lower electronic states, magnetic ones included. The values in HSE06-D3(BJ), rev-vdW-DF2, RPBE and ωB97M-V are such single points on r²SCAN+rVV10's structures, and not those methods' own minima or saddles. RPBE has no dispersion term, so can put a state that dispersion binds, as it does a large adsorbed molecule, far too high.", "search": "Paths were searched with the potential PET-MAD (PET-MAD-S 1.6, learned from r²SCAN without spin), with D3(BJ) added. From 16 choices of reacting atoms it relaxed 212 poses with the bonds half made, tried to climb from 44 of them to saddles, and drove the bonds from 20 other starts, and found 35 paths, repeats included. The choices were of these sorts: Si goes to a terminal F that isn't bonded to that Ga atom; Si goes to a bridging F of the same Ga atom; Si goes to a bridging F that isn't bonded to that Ga atom. 5 of the lowest paths were then tried in DFT. The record gives one that runs downhill from the gas if there is one, and otherwise the lowest, preferring those without side reactions. Each saddle has a negative curvature in DFT, and was followed down on both sides. A lower path, or another reaction altogether, may exist. Any barrier between the gas and the path's start wasn't searched for in DFT. Where a path's products lie above its saddle, it was ranked mostly by their energy in the potential. The potential also searched for deeper bound states, from about 30 starts in which the ligand had already passed.", "zero_point_terms": "They are harmonic, from the vibrations of 19 atoms at and around the reacting bonds, with all the others held.", "warnings": "The optimiser's points go through the program's interface for dynamics, which can warn of a trajectory's energy whenever the search jumps to an unrelated structure. A real change of electronic state at a given structure shows against its single point, and is then listed as a doubt."}, "known_errors": ["This sort missed our check against the temperatures at which chlorosilanes begin to exchange Cl for F on fluoride powders, which tests only an order. Over 14 cases, the path's highest point over the free reagent in r²SCAN+rVV10 put 16 of 22 like pairs (73%) in the measured order, where the mark was 75% and chance gives 50%. No other reagent or sort of surface was tested. Si(CH₃)₄, which doesn't react, lay above SiCl₄ on 5 of the 5 fluorides that have both values, where the mark was 5 of 6. No single step's measured barrier was found.", "A search with twice the effort and another seed led DFT to a highest saddle or a product over 0.1 eV lower in 8 of 28 repeated cases (by up to 1.19 eV), and to another sort of outcome in 3. On bare oxides alone, it found a lower one in 4 of 7. A finer k-mesh changed 14 cases' energies by 0.003 eV on average (0.4% of their mean size), and by at most 0.01.", "Molecules and crystals passed our check of the changes between like cases, against measured or tabulated enthalpies, which include the vibrations that these energies lack. r²SCAN+rVV10's mean errors, with their shares of the enthalpies' mean size, were 0.17 eV (5%) for 19 sublimations of halides, 0.10 eV (9%) for 13 gaseous dimers and adducts, 0.31 eV (33%) for 9 gas reactions that each exchange two to four F for Cl (half of it from InF₃ alone) and 0.33 eV (35%) for 4 reactions that form gaseous acetylacetonates. In the first two groups its values mostly lie above the enthalpies. On r²SCAN+rVV10's structures the four shares were 4, 8, 50 and 52% in HSE06-D3(BJ); 11, 10, 39 and 46% in rev-vdW-DF2; 43, 42, 41 and 53% in RPBE; 4, 5, 35 and 24% in ωB97M-V.", "Energies are electronic ones, extrapolated to no smearing, with no zero-point, thermal or entropy terms and no spin–orbit coupling. They hold for this slab and coverage, and the slab's size wasn't varied for this case."], "reacting_bonds": {"site_and_mechanism": "Si goes to a terminal F that isn't bonded to that Ga atom", "bonds_to_form": ["Cl195–Ga44", "Si193–F183"], "bonds_to_break": ["Si193–Cl195"]}, "outcome": "One saddle was found on the path. This path's largest rise is from the path's end to the products apart. Off this path, a larger rise is the leaving molecule's desorption (with any later settling of the surface), after the exchange, from the most strongly bound state that a separate search found.", "values": [{"quantity": "barrier", "definition": "The energy of the saddle less that of the adsorbed complex. The path itself starts 0.12 eV above the latter, and no barrier between those two was calculated.", "eV": {"r²SCAN+rVV10": 0.49, "HSE06-D3(BJ)": 0.5, "rev-vdW-DF2": 0.47, "RPBE": 0.53, "ωB97M-V": 0.48}, "agreement": "The slab's 4 methods with dispersion span 0.03 eV, or 6% of r²SCAN+rVV10's value.", "zero_point_term_to_add_eV": {"r²SCAN+rVV10": -0.01}}, {"quantity": "saddle's energy from the gas", "definition": "The energy of the saddle less that of the reactants apart. It's negative where the saddle lies below the gas's level.", "eV": {"r²SCAN+rVV10": -0.68, "HSE06-D3(BJ)": -0.55, "rev-vdW-DF2": -0.49, "RPBE": 0.5, "ωB97M-V": -0.66}, "agreement": "The slab's 4 methods with dispersion agree on the sign, and span 0.19 eV, or 28% of r²SCAN+rVV10's value. RPBE, without dispersion, has the opposite sign to r²SCAN+rVV10.", "zero_point_term_to_add_eV": {"r²SCAN+rVV10": 0.03}}, {"quantity": "reverse barrier", "definition": "The energy of the saddle less that of the path's end.", "eV": {"r²SCAN+rVV10": 0.72, "HSE06-D3(BJ)": 0.7, "rev-vdW-DF2": 0.64, "RPBE": 0.53, "ωB97M-V": 0.75}, "agreement": "The slab's 4 methods with dispersion span 0.11 eV, or 15% of r²SCAN+rVV10's value.", "zero_point_term_to_add_eV": {"r²SCAN+rVV10": -0.01}}, {"quantity": "largest rise", "definition": "Each method's own largest rise from one state to a later one, between the reactants and the products, among the path's states that it calculated. In r²SCAN+rVV10 it's from the path's end to the products apart.", "eV": {"r²SCAN+rVV10": 0.8, "HSE06-D3(BJ)": 0.63, "rev-vdW-DF2": 0.54, "RPBE": 0.53, "ωB97M-V": 0.76}, "agreement": "The slab's 4 methods with dispersion span 0.26 eV, or 32% of r²SCAN+rVV10's value.", "zero_point_term_to_add_eV": {"r²SCAN+rVV10": -0.04}}, {"quantity": "adsorption energy", "definition": "The energy of the adsorbed complex less that of the reactants apart. It's negative where the gas binds, before it reacts. Only places near the reacting sites were searched.", "eV": {"r²SCAN+rVV10": -1.17, "HSE06-D3(BJ)": -1.05, "rev-vdW-DF2": -0.97, "RPBE": -0.04, "ωB97M-V": -1.14}, "agreement": "The slab's 4 methods with dispersion agree on the sign, and span 0.20 eV, or 17% of r²SCAN+rVV10's value. RPBE, without dispersion, has the same sign as r²SCAN+rVV10.", "zero_point_term_to_add_eV": {"r²SCAN+rVV10": 0.04}}, {"quantity": "reaction energy", "definition": "The energy of the products apart less that of the reactants apart. It's negative where the step releases energy. The surface after was relaxed from this path's end, and may not be in its lowest form.", "eV": {"r²SCAN+rVV10": -0.6, "HSE06-D3(BJ)": -0.61, "rev-vdW-DF2": -0.6, "RPBE": -0.46, "ωB97M-V": -0.64}, "agreement": "The slab's 4 methods with dispersion agree on the sign, and span 0.04 eV, or 7% of r²SCAN+rVV10's value. RPBE, without dispersion, has the same sign as r²SCAN+rVV10.", "zero_point_term_to_add_eV": {"r²SCAN+rVV10": 0.0}}, {"quantity": "reaction energy before anything leaves", "definition": "The energy of the path's end less that of the reactants apart.", "eV": {"r²SCAN+rVV10": -1.4, "HSE06-D3(BJ)": -1.25, "rev-vdW-DF2": -1.13, "RPBE": -0.03, "ωB97M-V": -1.4}, "agreement": "The slab's 4 methods with dispersion agree on the sign, and span 0.27 eV, or 19% of r²SCAN+rVV10's value.", "zero_point_term_to_add_eV": {"r²SCAN+rVV10": 0.04}}, {"quantity": "desorption energy of what leaves", "definition": "The energy of the products apart less that of the path's end. It includes the surface's relaxation afterwards, and no barrier to it was searched for.", "eV": {"r²SCAN+rVV10": 0.8, "HSE06-D3(BJ)": 0.63, "rev-vdW-DF2": 0.54, "RPBE": -0.43, "ωB97M-V": 0.76}, "agreement": "The slab's 4 methods with dispersion agree on the sign, and span 0.26 eV, or 32% of r²SCAN+rVV10's value. RPBE, without dispersion, has the opposite sign to r²SCAN+rVV10.", "zero_point_term_to_add_eV": {"r²SCAN+rVV10": -0.04}}, {"quantity": "energy of the deepest bound state that a separate search found", "definition": "From the reactants apart. The potential proposed it, and DFT relaxed it. The way into it wasn't calculated. In it the exchange is done, and the molecule that is to leave is still adsorbed. It has the bonds Ga29–F183 1.94, Ga45–Cl195 2.14, F183–Si193 1.70, Si193–H194 1.48, Si193–C196 1.84 and Si193–C200 1.84 Å.", "eV": {"r²SCAN+rVV10": -2.05, "HSE06-D3(BJ)": -1.92, "rev-vdW-DF2": -1.78, "RPBE": -0.83, "ωB97M-V": -2.06}, "agreement": "The slab's 4 methods with dispersion agree on the sign, and span 0.28 eV, or 14% of r²SCAN+rVV10's value. RPBE, without dispersion, has the same sign as r²SCAN+rVV10."}, {"quantity": "rise from that state", "definition": "The energy of the leaving gas and the surface after the step, less that state's. It is the leaving molecule's desorption (with any later settling of the surface), after the exchange, from the most strongly bound state that a separate search found. It matters only if the molecule reaches that state. The other values count from the path's own states.", "eV": {"r²SCAN+rVV10": 1.45, "HSE06-D3(BJ)": 1.3, "rev-vdW-DF2": 1.18, "RPBE": 0.37, "ωB97M-V": 1.41}, "agreement": "The slab's 4 methods with dispersion span 0.27 eV, or 19% of r²SCAN+rVV10's value."}], "rate_constants": {"about": "log₁₀ of rates in s⁻¹ over one saddle at one site, by harmonic transition-state theory. Each takes its method's energies, and r²SCAN+rVV10's quantum vibrations of the atoms that the zero-point terms cover, with those under 50 cm⁻¹ raised to that. The spread is that of the methods with dispersion. It isn't the whole error, since tunnelling, other paths, anharmonic motion and the other atoms' entropy are left out. None is given where a barrier is too low for the theory, or from a molecule that the method binds by under 3kT. They haven't been checked against measurements, and aren't rates of growth or etching.", "tables": [{"of": "From the gas over the saddle. It's for a free site and an ideal gas at 1 Torr, and holds while adsorbed molecules mostly desorb again. None is given where they would mostly fill the site.", "rates": [{"celsius": 250, "log10_per_second": {"r²SCAN+rVV10": null, "HSE06-D3(BJ)": 4.4, "rev-vdW-DF2": 3.9, "RPBE": -5.6, "ωB97M-V": null}}, {"celsius": 350, "log10_per_second": {"r²SCAN+rVV10": null, "HSE06-D3(BJ)": 3.7, "rev-vdW-DF2": 3.3, "RPBE": -4.7, "ωB97M-V": 4.6}}]}, {"of": "From the adsorbed complex over the saddle. The molecule can desorb instead, so this doesn't rank gases by how readily they react. Another stretch of the step rises by more than this barrier, so the whole step can be slower.", "rates": [{"celsius": 150, "log10_per_second": {"r²SCAN+rVV10": 6.2, "HSE06-D3(BJ)": 6.1, "rev-vdW-DF2": 6.5, "RPBE": null, "ωB97M-V": 6.4}, "spread_in_decades": 0.4}, {"celsius": 250, "log10_per_second": {"r²SCAN+rVV10": 7.4, "HSE06-D3(BJ)": 7.3, "rev-vdW-DF2": 7.6, "RPBE": null, "ωB97M-V": 7.5}, "spread_in_decades": 0.3}, {"celsius": 350, "log10_per_second": {"r²SCAN+rVV10": 8.1, "HSE06-D3(BJ)": 8.0, "rev-vdW-DF2": 8.3, "RPBE": null, "ωB97M-V": 8.2}, "spread_in_decades": 0.3}]}, {"of": "Backwards from the path's end over the saddle. The molecule can desorb instead, so this doesn't rank gases by how readily they react.", "rates": [{"celsius": 150, "log10_per_second": {"r²SCAN+rVV10": 3.9, "HSE06-D3(BJ)": 4.2, "rev-vdW-DF2": 4.9, "RPBE": null, "ωB97M-V": 3.6}, "spread_in_decades": 1.3}, {"celsius": 250, "log10_per_second": {"r²SCAN+rVV10": 5.5, "HSE06-D3(BJ)": 5.8, "rev-vdW-DF2": 6.3, "RPBE": null, "ωB97M-V": 5.3}, "spread_in_decades": 1.0}, {"celsius": 350, "log10_per_second": {"r²SCAN+rVV10": 6.6, "HSE06-D3(BJ)": 6.8, "rev-vdW-DF2": 7.3, "RPBE": null, "ωB97M-V": 6.4}, "spread_in_decades": 0.9}]}]}, "notes": ["Once the gas had left, the ligand moved to another atom, from Ga44 to Ga45."], "states": {"about": "All of these are r²SCAN+rVV10's, unless a key names another method. An atom's number is its place in the cell, and a bonded neighbour is any atom within about 1.3 times the sum of the covalent radii, which at a saddle can be a mere contact. Energies count from the surface before the step, with any arriving gas far away. An imaginary wavenumber is from DFT's curvature along a direction that the optimiser's model gave, so its size is a lower limit. A slab's gap and edges are those of the whole thin slab at its k-points, surface states and underside included, so they aren't the material's own. Where a molecule has no bound empty level, its LUMO is a state of its box. The dipole is the whole cell's, and is positive where its positive end is on top.", "in_order": [{"state": "the surface before the step", "is": "a minimum", "bonded_neighbours_Å": {"Ga44": "F173 1.83, F96 1.84, F172 1.84, F171 1.85, F175 1.85", "F183": "Ga45 1.74"}, "bader_charges_e": {"Ga44": 2.23, "F183": -0.72}, "gap_eV": {"r²SCAN+rVV10": 4.49, "HSE06-D3(BJ)": 6.03}, "band_edges_from_the_vacuum_eV": {"r²SCAN+rVV10": {"highest_filled": -10.25, "lowest_empty": -5.76}, "HSE06-D3(BJ)": {"highest_filled": -11.43, "lowest_empty": -5.4}}, "dipole_e_Å": 0.0}, {"state": "the arriving gas", "is": "a molecule of SiC₂H₇Cl", "lengths_Å": {"Si193–Cl195": 2.07}, "bonded_neighbours_Å": {"Si193": "H194 1.48, C196 1.86, C200 1.86, Cl195 2.07", "Cl195": "Si193 2.07"}, "bader_charges_e": {"Si193": 2.92, "Cl195": -0.8}, "homo_lumo_gap_eV": {"r²SCAN+rVV10": 7.35, "HSE06-D3(BJ)": 7.63}}, {"state": "the adsorbed complex", "is": "a minimum off the path, the lowest that was found with the gas whole, which may lie at another site", "energy_eV": -1.17, "lengths_Å": {"Si193–Cl195": 2.18, "Cl195–Ga44": 2.37, "Si193–Ga44": 3.67}, "bonded_neighbours_Å": {"Ga44": "F172 1.87, F171 1.88, F96 1.88, F175 1.88, F173 1.91, Cl195 2.37", "Si193": "H194 1.47, C200 1.84, C196 1.84, Cl195 2.18", "Cl195": "Si193 2.18, Ga44 2.37"}, "bader_charges_e": {"Ga44": 2.18, "Si193": 2.88, "Cl195": -0.68, "sum over the atoms from the gas": 0.19}, "gap_eV": {"r²SCAN+rVV10": 3.64, "HSE06-D3(BJ)": 4.66}, "dipole_e_Å": 1.06}, {"state": "the path's start", "is": "a minimum", "energy_eV": -1.05, "lengths_Å": {"Cl195–Ga44": 2.4, "Si193–F183": 3.04, "Si193–Cl195": 2.18}}, {"state": "the saddle", "is": "a saddle", "energy_eV": -0.68, "lengths_Å": {"Cl195–Ga44": 2.26, "Si193–F183": 1.96, "Si193–Cl195": 2.51}, "angles_deg": {"Si193–Cl195–Ga44": 125, "Cl195–Si193–F183": 77}, "imaginary_wavenumber_per_cm": 113, "bonded_neighbours_Å": {"Ga44": "F96 1.89, F172 1.89, F171 1.90, F175 1.94, F173 1.94, Cl195 2.26", "F183": "Ga45 1.83, Si193 1.96", "Si193": "H194 1.49, C200 1.85, C196 1.85, F183 1.96, Cl195 2.51", "Cl195": "Ga44 2.26, Si193 2.51"}, "bader_charges_e": {"Ga44": 2.14, "F183": -0.82, "Si193": 2.9, "Cl195": -0.6}, "gap_eV": {"r²SCAN+rVV10": 3.04, "HSE06-D3(BJ)": 4.02}, "dipole_e_Å": 0.8}, {"state": "the path's end", "is": "a minimum", "energy_eV": -1.4, "lengths_Å": {"Cl195–Ga44": 2.16, "Si193–F183": 1.7, "Si193–Cl195": 4.04}, "bonded_neighbours_Å": {"Ga44": "F172 1.90, F96 1.91, F171 1.92, F173 1.98, F175 1.99, Cl195 2.16", "F183": "Si193 1.70, Ga45 1.94", "Si193": "H194 1.47, F183 1.70, C196 1.84, C200 1.84", "Cl195": "Ga44 2.16"}, "bader_charges_e": {"Ga44": 2.11, "F183": -0.85, "Si193": 2.99, "Cl195": -0.59}, "gap_eV": {"r²SCAN+rVV10": 2.81, "HSE06-D3(BJ)": 3.87}, "dipole_e_Å": 0.95}, {"state": "the surface after the step", "is": "a minimum", "lengths_Å": {"Cl195–Ga44": 3.86}, "bonded_neighbours_Å": {"Ga44": "F173 1.83, F96 1.84, F172 1.84, F171 1.84, F175 1.85", "Cl195": "Ga45 2.14"}, "bader_charges_e": {"Ga44": 2.22, "Cl195": -0.56}, "gap_eV": {"r²SCAN+rVV10": 3.32, "HSE06-D3(BJ)": 4.37}, "band_edges_from_the_vacuum_eV": {"r²SCAN+rVV10": {"highest_filled": -9.01, "lowest_empty": -5.69}, "HSE06-D3(BJ)": {"highest_filled": -9.7, "lowest_empty": -5.33}}, "dipole_e_Å": 0.08, "other_bonds_since_the_reactants": "Ga45–Cl195 formed"}, {"state": "the leaving gas", "is": "a molecule of SiC₂H₇F", "lengths_Å": {"Si193–F183": 1.61}, "bonded_neighbours_Å": {"F183": "Si193 1.61", "Si193": "H194 1.49, F183 1.61, C200 1.85, C196 1.85"}, "bader_charges_e": {"F183": -0.88, "Si193": 3.03}, "homo_lumo_gap_eV": {"r²SCAN+rVV10": 7.65, "HSE06-D3(BJ)": 7.99}}]}, "structures": {"about": "Positions in Å of the reacting groups and the atoms that hold them, with the vacuum along +z. The minima and saddles are r²SCAN+rVV10's. The slab is periodic in its plane, so two bonded atoms may be printed a cell apart.", "the path's start": "Ga44 1.22 7.72 14.92; Ga45 0.98 4.19 15.05; F96 -0.54 7.30 15.39; F171 3.01 8.11 14.49; F172 0.92 9.52 15.35; F173 0.69 8.08 13.12; F175 1.54 5.92 14.46; F183 0.56 4.66 16.69; Si193 0.85 6.69 18.93; H194 1.12 7.85 19.81; Cl195 1.95 7.43 17.19; C196 1.80 5.20 19.46; H197 1.69 4.39 18.75; H198 2.86 5.44 19.59; H199 1.41 4.87 20.43; C200 -0.94 6.50 18.59; H201 -1.42 6.26 19.55; H202 -1.40 7.42 18.22; H203 -1.13 5.69 17.89", "the saddle": "Ga44 1.27 7.69 14.97; Ga45 1.00 4.20 14.95; F96 -0.54 7.25 15.30; F171 3.04 8.11 14.43; F172 0.94 9.52 15.36; F173 0.73 8.07 13.14; F175 1.55 5.88 14.36; F183 0.53 4.79 16.63; Si193 0.82 5.37 18.47; H194 1.51 6.27 19.44; Cl195 1.83 7.22 17.11; C196 1.59 3.71 18.78; H197 0.99 2.89 18.37; H198 2.59 3.65 18.34; H199 1.71 3.58 19.85; C200 -1.00 5.63 18.65; H201 -1.24 5.76 19.71; H202 -1.32 6.54 18.13; H203 -1.57 4.79 18.26", "the path's end": "Ga44 1.27 7.72 15.07; Ga45 1.03 4.15 14.94; F96 -0.58 7.27 15.30; F171 3.03 8.10 14.41; F172 0.88 9.57 15.32; F173 0.75 8.03 13.18; F175 1.50 5.84 14.46; F183 0.73 4.46 16.83; Si193 0.00 3.87 18.25; H194 0.50 4.84 19.24; Cl195 1.80 7.31 17.12; C196 0.63 2.16 18.48; H197 0.04 1.44 17.92; H198 1.68 2.07 18.18; H199 0.58 1.89 19.54; C200 -1.81 4.02 17.90; H201 -2.38 3.82 18.81; H202 -2.07 5.03 17.57; H203 -2.13 3.25 17.19", "the deeper bound state": "Ga29 -2.07 11.27 14.81; Ga44 1.16 7.79 14.67; Ga45 0.96 4.23 15.14; F96 -0.48 7.34 15.36; F171 2.97 8.11 14.46; F172 1.01 9.46 15.43; F173 0.59 8.19 12.98; F175 1.55 5.98 14.48; F183 -1.47 10.85 16.60; Si193 -1.56 11.01 18.29; H194 -1.11 12.40 18.51; Cl195 0.56 4.86 17.15; C196 -0.37 9.74 18.88; H197 -0.67 8.75 18.51; H198 0.64 9.97 18.53; H199 -0.35 9.70 19.97; C200 -3.32 10.75 18.72; H201 -3.46 10.89 19.80; H202 -3.98 11.45 18.21; H203 -3.63 9.73 18.46"}, "run_times": ["search for a molecule's low forms with the learned potential OrbMol-v2, 2 runs (11 atoms): 16 s each on 8 vCPUs (AMD EPYC).", "search for the step's paths with the learned potential PET-MAD and D3(BJ) (203 atoms): 5,778 s on 16 vCPUs (AMD EPYC).", "r²SCAN+rVV10 relaxation, with the learned potential PET-MAD choosing the steps, 12 runs (192 to 203 atoms): 59 to 300 s each on 16 vCPUs (AMD EPYC).", "r²SCAN+rVV10 single point, with a search for lower electronic states, 15 runs (192 to 203 atoms): 102 to 406 s each on 16 vCPUs (AMD EPYC, Intel Xeon).", "r²SCAN+rVV10 relaxation of a molecule in the DFT code, with the learned potential PET-MAD choosing the steps, 3 runs (11 atoms): 23 to 38 s each on 8 vCPUs (AMD EPYC).", "r²SCAN+rVV10 single point of a molecule in the DFT code, with a search for lower electronic states, 5 runs (11 atoms): 29 to 41 s each on 8 vCPUs (AMD EPYC).", "r²SCAN+rVV10 search for saddles and their ends in the DFT code, with the learned potential PET-MAD choosing the steps (203 atoms): 1,945 s on 16 vCPUs (AMD EPYC).", "rev-vdW-DF2 single point of a molecule in the DFT code, with a search for lower electronic states, 4 runs (11 atoms): 20 to 28 s each on 8 vCPUs (AMD EPYC).", "RPBE single point of a molecule in the DFT code, with a search for lower electronic states, 4 runs (11 atoms): 12 to 15 s each on 8 vCPUs (AMD EPYC).", "HSE06-D3(BJ) single point of a molecule in the DFT code, with a search for lower electronic states, 4 runs (11 atoms): 26 to 35 s each on 8 vCPUs (AMD EPYC).", "ωB97M-V single point of a molecule in the DFT code, with a search for lower electronic states, 2 runs (11 atoms): 90 to 96 s each on 8 vCPUs (AMD EPYC).", "rev-vdW-DF2 single point, with a search for lower electronic states, 4 runs (192 to 203 atoms): 66 to 196 s each on 16 vCPUs (AMD EPYC, Intel Xeon).", "RPBE single point, with a search for lower electronic states, 4 runs (192 to 203 atoms): 50 to 194 s each on 16 vCPUs (AMD EPYC, Intel Xeon).", "HSE06-D3(BJ) single point, with a search for lower electronic states, 3 runs (192 atoms): 19 to 21 s each on one H200.", "ωB97M-V single point, with a search for lower electronic states, 3 runs (192 atoms): 53 to 58 s each on one H200.", "rev-vdW-DF2 single points on 4 structures in the DFT code, with a search for lower electronic states (203 atoms): 399 s on 16 vCPUs (AMD EPYC).", "RPBE single points on 4 structures in the DFT code, with a search for lower electronic states (203 atoms): 291 s on 16 vCPUs (AMD EPYC).", "HSE06-D3(BJ) single points on 4 structures in the DFT code, with a search for lower electronic states (203 atoms): 83 s on one H200.", "ωB97M-V single points on 4 structures in the DFT code, with a search for lower electronic states (203 atoms): 279 s on one H200.", "r²SCAN+rVV10 force constants by finite differences in the DFT code, 5 runs (192 to 203 atoms): 720 to 2,615 s each on 16 vCPUs (AMD EPYC).", "r²SCAN+rVV10 force constants by finite differences in the DFT code, 2 runs (11 atoms): 246 to 344 s each on 8 vCPUs (AMD EPYC).", "search for bound states with the learned potential PET-MAD and D3(BJ) (203 atoms): 462 s on 16 vCPUs (Intel Xeon).", "HSE06-D3(BJ) single point, with a search for lower electronic states (203 atoms): 24 s on one H100.", "ωB97M-V single point, with a search for lower electronic states (203 atoms): 74 s on one H100.", "search for low forms with the learned potential PET-MAD and D3(BJ) (192 atoms): 2,413 s on 16 vCPUs (AMD EPYC).", "r²SCAN+rVV10 relaxation of a molecule in the DFT code, with the learned potential OrbMol-v2 choosing the steps, 2 runs (11 atoms): 19 to 21 s each on 16 vCPUs (AMD EPYC).", "a run of the DFT code that needed more memory, 2 runs (11 atoms): 24 to 42 s each on 8 vCPUs (AMD EPYC).", "ωB97M-V single point of a molecule in the DFT code, with a search for lower electronic states (11 atoms): 19 s on one H100.", "ωB97M-V single point of a molecule in the DFT code, with a search for lower electronic states (11 atoms): 17 s on one H200."]}